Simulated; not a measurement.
{"formula": "BiPt4Te8", "space_group": "R-3m", "property": "electric field gradients and quadrupole couplings", "method": {"name": "r²SCAN+rVV10", "program": "dft", "known_error": "These runs use's own PAW data, which differ from the ground state's."}, "notes": ["Spin–orbit coupling is left out, which can move the gradients at and beside Bi, Pt and Te. In our tests it moved some heavy elements' by next to nothing, and Bi's in Bi₂Se₃ by over half."], "structure": {"cell": {"a": 8.035, "c": 20.921}, "sites": [["Bi", "3a", 0, 0, 0], ["Pt", "3b", 0, 0, 0.5], ["Pt", "9d", 0.5, 0, 0.5], ["Te", "6c", 0, 0, 0.2334], ["Te", "18h", 0.1663, 0.8337, 0.0998]], "relaxed_in": "r²SCAN+rVV10", "starting_structure": "a calculated one from the Alexandria database"}, "values": {"sites": {"Bi": {"Vzz_1e21_V_per_m2": -24.8, "asymmetry": 0.0, "Vzz_axis": "along c", "isotope": "209Bi", "quadrupole_coupling_size_MHz": 253, "highest_NQR_line_MHz": 42.2}, "Pt1": {"Vzz_1e21_V_per_m2": 5.57, "asymmetry": 0.0}, "Pt2": {"Vzz_1e21_V_per_m2": 7.12, "asymmetry": 0.17}, "Te1": {"Vzz_1e21_V_per_m2": -15.0, "asymmetry": 0.0}, "Te2": {"Vzz_1e21_V_per_m2": -6.92, "asymmetry": 0.58}}}, "ground_state": {"method": "r²SCAN+rVV10", "program": "dft", "energy_above_hull_meV_per_atom": 128, "magnetic_order": "none"}, "notes_on_the_results": {"notes": ["The gradients are for atoms at rest. Vzz is the tensor's principal value of largest size. A coupling is the size of eQVzz/h, for the isotope's tabulated quadrupole moment Q (Stone, IAEA, INDC(NDS)-0833, 2021, and for Bi arXiv:2503.19488). A site's number counts its element's sites in the structure's order.", "By Löwdin's projections in the DFT code, Bi's p orbital along the axis of Vzz holds 1.02 electrons, and the two across it 0.94 each on average. These counts move charge from anions to cations, so they compare only between sites with like neighbours, and to about 0.03 electron. In our tests an imbalance of under 0.2 electron followed the gradient poorly.", "The gradient at Pt1 and Pt2 is what is left of large parts that cancel.", "At Pt1, Pt2, Te1 and Te2, a coarser mesh of k-points may change the gradient by up to a quarter, or by 0.04 × 10²¹ V/m² where it is small.", "We haven't compared a gradient at Pt1 and Pt2 with measurement, so the known error doesn't cover it."]}, "run_times": {"this_property": ["r²SCAN+rVV10 single point with electric field gradients (13 atoms, 8×8×8 k-mesh): 3.5 min on 4 vCPUs (Intel Xeon).", "r²SCAN+rVV10 single point with electric field gradients on a coarser k-mesh as a check (13 atoms, 6×6×6 k-mesh): 23 s on 4 vCPUs (Intel Xeon).", "r²SCAN+rVV10 single point (13 atoms, 6×6×6 k-mesh): 23 s on 16 vCPUs (Intel Xeon).", "Together these used 22 vCPU-minutes."]}}